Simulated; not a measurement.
{"formula": "SrMg4Au2", "space_group": "P4_2/mnm", "property": "Mössbauer parameters", "of": {"nucleus": "197Au"}, "method": {"name": "r²SCAN", "program": "dft", "known_error": "Those of linear gold(I) were 11 to 38% too small, and those of square-planar gold(III) up to 1.9 mm/s off, most of all where the measured one is near zero."}, "notes": ["Spin–orbit coupling is left out, which can move the gradients at and beside Au. In our tests it moved some heavy elements' by next to nothing, and Bi's in Bi₂Se₃ by over half.", "The line was fitted to shifts from −1.47 to +2.45 mm/s, so one outside that range may be further off."], "values": {"sites": {"Au": {"isomer_shift_mm_per_s": null, "quadrupole_splitting_mm_per_s": 1.74, "Vzz_1e21_V_per_m2": 16.2, "asymmetry": 0.26, "Vzz_axis": "at right angles to c"}}}, "structure": {"cell": {"a": 8.471, "c": 4.459}, "sites": [["Sr", "2a", 0, 0, 0], ["Mg", "8i", 0.1614, 0.5879, 0], ["Au", "4f", 0.2798, 0.2798, 0]], "relaxed_in": "r²SCAN", "starting_structure": "a calculated one from the Alexandria database"}, "ground_state": {"method": "r²SCAN", "program": "dft", "energy_above_hull_meV_per_atom": 0, "magnetic_order": "none"}, "notes_on_the_results": {"notes": ["The parameters are for atoms at rest. Velocities are for the γ ray of 77.3 keV. The splitting has the sign of eQVzz, for the ground level's tabulated quadrupole moment Q of +547 mb (Stone, IAEA, INDC(NDS)-0833, 2021).", "At Au the isomer shift comes out as +5.96 mm/s.", "By Löwdin's projections in the DFT code, Au's d orbitals hold 9.80 electrons, and dxy + dx²−y² − (dxz + dyz)/2 − dz² is 0.00, with z along the axis of Vzz. These counts move charge from anions to cations, so they compare only between sites with like neighbours, and to about 0.03 electron. A positive imbalance makes Vzz more positive, but uneven p orbitals, which aren't counted, often outweigh it.", "The isomer shift is against a source in Pt, from the density at the nucleus by a straight line that is fitted to the measured shifts of 12 sites. It misses those by nearly a fifth of their range, so the shift isn't given as a value."]}, "run_times": {"this_property": ["r²SCAN single point with electric field gradients (14 atoms, 576 k-points): 51 s on 4 vCPUs (Intel Xeon).", "r²SCAN single point with electric field gradients on a coarser k-mesh as a check (14 atoms, 300 k-points): 29 s on 4 vCPUs (Intel Xeon).", "r²SCAN single point (14 atoms, 300 k-points): 42 s on 4 vCPUs (AMD EPYC).", "Together these used 8.1 vCPU-minutes."]}}